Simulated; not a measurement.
{"formula": "SrSe", "space_group": "Fm-3m", "property": "point defect", "of": {"defect": "Sr vacancy"}, "method": {"name": "r²SCAN+rVV10 supercell at one k-point, searched from several starting structures in PBEsol, corrected for its size, and set against HSE06's band edges", "program": "VASP 6.6.1, with our DFT code for the band edges and the permittivity, and pydefect 0.10.1 for the correction", "known_error": "This sort of defect wasn't checked systematically, but donors' levels deeper than 0.1 eV were 0.4 eV from measured ones on average, and anion vacancies' 0.6 eV, and localised holes were up to 0.8 eV too deep; formation energies were 0.5 eV off for Schottky and Frenkel pairs, nearly all in halides, and a like calculation of neutral oxygen vacancies was 0.8 eV off."}, "notes": ["Charges from +4 to −2 were calculated, in a supercell of 54 atoms whose images lie 13.2 Å apart. There, at one mean-value k-point, away from Γ, VASP relaxed 30 defect structures with PBEsol, and then, with r²SCAN+rVV10, the best at each charge that the defect held. A relaxation stops, often at its first step in the second functional, once it is predicted to gain under 4 meV more in the first or 8 meV in the second, and that gain is counted. One that runs out of steps may have up to 50 meV left. The size correction (after Kumagai and Oba) uses a static permittivity of 10.2.", "At a charge of 0 or above, the vacancy's holes can bond the anions around it in many ways. So further starting structures brought those anions together, or moved one towards the empty site. The most promising new structures, if any, were also relaxed in r²SCAN+rVV10, and count where it finds them clearly lower. A still lower one isn't ruled out.", "The remaining notes are on the crystal's structure and ground state.", "The gap in r²SCAN+rVV10 is typically 20 to 30% too narrow, by our tests."], "caution": "Some of these results are doubtful; see the notes after them.", "structure": {"cell": {"a": 6.243}, "sites": [["Sr", "4a", 0, 0, 0], ["Se", "4b", 0.5, 0.5, 0.5]], "relaxed_in": "r²SCAN+rVV10", "starting_structure": "a measured one from the Crystallography Open Database"}, "values": {"host_band_gap_eV": 3.06, "stable_charges": null, "transition_levels": [{"charges": "0/-1", "above_valence_band_eV": null, "below_conduction_band_eV": null}, {"charges": "-1/-2", "above_valence_band_eV": 0.98, "below_conduction_band_eV": 2.08, "kind": "hole localised at the defect"}], "formation_energy_with_fermi_level_at_valence_band_top_eV": {"+2": 2.24, "0": null, "-1": 3.28, "-2": 4.27}, "formation_energy_with_fermi_level_in_mid_gap_eV": 1.2, "growth_for_these_energies": {"favours_the_defect": "most", "chemical_potentials_from_elements_at_0_K_eV": {"Sr": -4.78}, "in_equilibrium_with": ["elemental Se"]}, "opposite_growth": {"chemical_potentials_from_elements_at_0_K_eV": {"Sr": 0.0}, "in_equilibrium_with": ["elemental Sr"], "adds_to_formation_energy_eV": 4.78}, "unpaired_electrons": {"-1": 1, "-2": 0}, "capture_of_a_carrier": {"charge_before": -1, "captures": "electron", "zero_phonon_line_eV": 2.08, "relaxation_energy_eV": 0.43, "mean_phonon_energy_meV": 19, "huang_rhys_factor": 23.0, "classical_barrier_to_nonradiative_capture_eV": 1.56, "emission_peak_if_radiative_eV": 1.65, "emission_width_at_300_K_eV": 0.36}}, "ground_state": {"method": "r²SCAN+rVV10", "program": "our DFT code", "energy_above_hull_meV_per_atom": 0, "magnetic_order": "none"}, "notes_on_the_results": {"notes": ["Aligned by the mean electrostatic potential, HSE06's valence-band top lies 0.32 eV below r²SCAN+rVV10's, and its conduction-band bottom 0.18 eV above r²SCAN+rVV10's, whose gap is 2.57 eV with the supercell's settings. Unless it is said below, a deep level stays put while those edges move, so its depth changes by that edge's shift.", "The level (0/−1) isn't given: a further hole may well be held like the one before it, but this method can't show how deeply. At the level (−1/−2) the hole is localised on a single Se (one with 5 Sr neighbours). Its energy is taken from the orbital that it empties, in the distorted cell with that orbital filled, since r²SCAN would spread it out, and moves with the valence-band top from r²SCAN to HSE06.", "At a charge of −2, its 6 nearest Se (at first 3.12 Å away) move about 0.1 Å outwards. At a charge of +2, one Se atom nearby moves 2.7 Å, into the empty site, and then has 2 Se at 2.51 Å. At a charge of −1 the defect has the localised hole. 64% of its orbital is on one Se, with 8% on another Se, 4.5 Å away. The first Se's 5 bonds to Sr, of 3.00 to 3.07 Å, lengthen by between 0.08 and 0.19 Å.", "At a charge of 0 it or the atoms near it can rearrange, but the best such structure that was found misses being stable by 0.56 eV where it comes nearest: one Se atom nearby moves 1.0 Å towards the site, and then has 1 Se at 2.43 Å, while one other Se atom moves 1.0 Å towards the site.", "At a charge of −1 the defect can capture an electron from the conduction-band bottom, which frees 2.08 eV. The atoms then move, by 2.6 amu^½ Å in mass-weighted distance, and give 0.43 eV to phonons, so the emission peaks at 1.65 eV. Of that relaxation, 0.20 eV is the correction for the cell's size, mostly for the ions' polarisation beyond it. The motion and its forces are only those within the cell. By the forces that set off that motion, the phonons' mean energy is 19 meV, and so the Huang–Rhys factor is 23. That makes the band 0.21 eV wide at half its height in the cold, and 0.36 eV at 300 K. The two states' parabolas cross 1.6 eV up, which is the classical barrier to capture without light. Any error in HSE06's gap passes into these energies. Stiff modes rule the phonons' mean energy, so the Huang–Rhys factor is a lower bound. In our tests in GaN, this method's emission peaks were 0.15 to 0.9 eV too low.", "These further numbers aren't settled. By r²SCAN+rVV10's own states, at +4, +3, +2, +1, 0, −1 and −2, without the trapped one, the metastable (0/−1) lies 0.33 eV above the valence-band top, and (+2/−2) lies 0.51 eV above the valence-band top. A carrier in a wide orbital is counted from its band edge there, and moves with it from r²SCAN to HSE06. The energy of so spread a hole depends on the cell. At its one k-point, the perfect crystal's highest filled level lies 0.15 eV below the valence-band top.", "Whether a charge more positive than 0 is stable isn't known, since that turns on an energy that this method can't give.", "These numbers aren't settled, and are only for information. The charges that came out stable are +2, −1 and −2. With the Fermi level at the valence-band top, the formation energy came out at 2.82 eV at a charge of +4, 2.48 eV at +3, 2.96 eV at +1 and 3.18 eV or less at 0. A bound isn't a run's energy, but that of the next charge with a weakly bound carrier added. Counted from the valence-band top, the runs put the level (+2/−1) at 0.35 eV.", "With the Fermi level less than 0.93 eV below the conduction-band bottom its energy is below zero, so it would form until it had pushed the Fermi level back.", "Only the nearest neighbours are listed, so longer bonds may be left out. HSE06 often makes so wide a gap too narrow, by a few tenths of an eV or, in the widest, by over 2 eV, so levels may lie further from one edge or both than is given, and one just inside the true gap may be missed. The edges' error also passes into the formation energies of charged states, and of those with a shallow or localised carrier."]}, "run_times": {"this_property": ["Our DFT code, r²SCAN single point, 2 runs (2 atoms): 4 s (5×5×5 k-mesh) and 5 s (9×9×9 k-mesh) on 4 vCPUs (AMD EPYC).", "Our DFT code, r²SCAN single point with band energies, 2 runs (2 atoms, 5×5×5 k-mesh): 3 s (bands at 6 k-points) and 5 s (bands at 46 k-points) on 4 vCPUs (AMD EPYC).", "Our DFT code, HSE06 single point with band energies (2 atoms, 5×5×5 k-mesh, bands at 1 k-point): 9 s on 16 vCPUs (Intel Xeon).", "Our DFT code, r²SCAN single point with band energies (2 atoms, 7×7×7 k-mesh, bands at 4 k-points): 6 s on 4 vCPUs (Intel Xeon).", "Our DFT code, r²SCAN DFPT Γ-point phonons, permittivity and Born charges with their ground state (2 atoms, 5×5×5 k-mesh, further k-points of its own for the field's response): 25 s on 4 vCPUs (Intel Xeon).", "pydefect, finite-size charge corrections, 37 runs: 2 to 3 s each on 4 vCPUs, summing to 80 s.", "Its runs, timed or not, include those on the perfect crystal, and any on an element, but not those behind its hull of competing phases."]}}